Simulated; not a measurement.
{"formula": "AcBrCl2", "space_group": "Pm", "property": "refractive index and optical absorption", "method": {"name": "r²SCAN+rVV10 by independent particles, moved to HSE06's gap, without excitons, local fields, phonons or spin–orbit coupling", "program": "dft", "known_error": "In our tests on 54 crystals with direct gaps over 1.2 eV, it missed the refractive index measured below the gap by 3% on average, while Abbe numbers were about a quarter too high, and absorption near the edge was often only half the measured."}, "notes": ["The onsets rest on HSE06's gap, which is too narrow in such halides, and leave out excitons, which lower a real edge and so take back part of that error. In our tests on five, that gap lay from 1.5 eV under the measured edge of absorption to 0.3 above it.", "The remaining notes are on the crystal's structure and ground state.", "The gap of a halide in r²SCAN+rVV10 is typically 25 to 35% too narrow, by our tests.", "With spin–orbit coupling a gap in r²SCAN+rVV10 is usually too narrow, so it needn't be nearer the real one than the gap without."], "caution": "Some of these results are doubtful; see the notes after them.", "values": {"refractive_index_at_long_wavelengths": 1.88, "electronic_permittivity": 3.55, "refractive_index_at_589_nm": 1.92, "refractive_index_at_589_nm_by_polarisation": {"at 24° from a": 1.9, "at 53° from c": 1.91, "along b": 1.94}, "birefringence_at_long_wavelengths": 0.031, "birefringence_at_589_nm": 0.033, "abbe_number": 39, "onset_of_direct_absorption_at_1_per_μm_eV": 6.22, "onset_above_band_gap_eV": 0.42, "onset_of_direct_absorption_at_10_per_μm_eV": 6.69, "direct_absorption_at_589_nm_per_μm": 0, "efficiency_of_an_ideal_solar_cell_0.5_μm_thick_by_direct_absorption_percent": 0.0}, "structure": {"cell": {"a": 7.657, "b": 4.6, "c": 7.76, "beta": 118.53}, "sites": [["Ac", "1a", 0, 0, 0], ["Ac", "1b", 0.331, 0.5, 0.6649], ["Br", "1a", 0.0221, 0, 0.416], ["Br", "1a", 0.5833, 0, 0.6062], ["Cl", "1a", 0.3641, 0, 0.9382], ["Cl", "1b", 0.2642, 0.5, 0.2416], ["Cl", "1b", 0.7424, 0.5, 0.0154], ["Cl", "1b", 0.9809, 0.5, 0.7382]], "relaxed_in": "r²SCAN+rVV10", "starting_structure": "a guess, made by putting other elements into another crystal's structure, and relaxing or resizing it with learned potentials"}, "ground_state": {"method": "r²SCAN+rVV10", "program": "dft", "energy_above_hull_meV_per_atom": 2, "magnetic_order": "none"}, "notes_on_the_results": {"notes": ["Every transition is moved up by 0.71 eV, which makes the least direct gap 5.81 eV, as in HSE06. That is also its band gap, to within 0.02 eV.", "The transition across r²SCAN+rVV10's least direct gap, at Γ, is weak: its Kane energy 2|p|²/m is 0.38 eV, as a mean over polarisations. That is summed over the 2 transitions within about 0.03 eV of the lowest. The first transition at that point whose mean Kane energy is 1 eV or more lies 1.10 eV higher.", "Direct absorption that is under 1 per μm, but can still matter in a thick piece, begins at the least direct gap of 5.81 eV.", "Some polarisation reaches 1 per μm at 5.99 eV, and at 6.45 eV all of them do, a spread of 0.46 eV. The first polarisation lies at 17° from a and the last along b, 90° apart.", "Up to 13 eV, the mean ε₂, smoothed by 0.1 eV, has a peak of 8.1 at 8.7 eV.", "Spin–orbit coupling, which is left out, narrows the least direct gap by 0.15 eV, and may move the onsets by as much."]}, "run_times": {"this_property": ["HSE06 single point with band energies (8 atoms, 24 k-points, bands at 4 k-points): 16 s on 16 vCPUs (AMD EPYC).", "r²SCAN+rVV10 single point with independent-particle optics, 2 runs (8 atoms, 72 k-points): 46 s (1 k-point for the optics, 48 empty bands) and 8.7 min (67 empty bands, k·p interpolation between the k-points) on 4 vCPUs (AMD EPYC).", "Together these used 42 vCPU-minutes."]}}